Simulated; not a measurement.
{"formula": "Hf6CoSi2", "space_group": "P-62m", "property": "relaxed structure and formation energy", "method": {"name": "r²SCAN", "program": "dft", "known_error": "On alloys and other crystals with few anions or none in our tests, it missed measured formation enthalpies by 0.05 eV per atom and volumes by 1.5% on average. Its competing phases and elements may have used any of our builds. Put on one zero, their energies agreed within 0.13 meV per atom in nine of ten, but about one magnetic run in fifty ended in another state."}, "notes": ["A learned potential took the relaxation's first steps, and DFT finished it. No distortion of lower symmetry was looked for, except any that an order of spins or orbitals brings, so the crystal may be unstable against one.", "The values with spin–orbit coupling rest on a further run, with no atom moved. All the others leave it out.", "The hull is built from a list of measured and predicted phases of these elements, in the same method. Most of those were relaxed by a learned potential and then loosely by DFT, which in a few left the potential's cell as it was.", "In our tests the cohesive energies of 22 transition metals missed by 0.4 eV per atom on average, and a compound carries its elements' errors in proportion.", "The states at the Fermi level are averaged over about 0.1 eV.", "A label such as Hf1 counts that element's sites, in the structure's order.", "The formation energy is relative to hcp Hf, ferromagnetic fcc Co (lower in r²SCAN than its usual form) and diamond Si.", "Our list of phases has no other structure of this formula, so none was compared.", "r²SCAN puts the magnetic metals Cr, Fe and Co too low in energy beside many of their compounds, so one that has been made can seem unstable, most of all where that element is among its competing phases. In our tests, the formation energies of CoSb, Co₂P, Zr₂Co, HfCo₂, FeGe, FeSi and Cr₃Si lay about 0.1 to 0.2 eV per atom above measured ones, but those of Pt's alloys with Cr or Fe (CrPt₃, FePt, FePt₃ and Fe₃Pt) lay about as far below."], "values": {"formation_energy_eV_per_atom": -0.531, "energy_above_hull_meV_per_atom": 87, "cohesive_energy_eV_per_atom": 6.33, "band_gap_eV": 0.0, "states_at_fermi_level_per_eV_per_atom": 0.84, "unenhanced_sommerfeld_coefficient_mJ_per_K2_per_mol_of_atoms": 1.98, "density_g_per_cm3": 11.88, "volume_Å3_per_atom": 18.42, "magnetic_order": "none", "formation_energy_with_spin_orbit_eV_per_atom": -0.537, "band_gap_with_spin_orbit_eV": 0.0, "states_at_fermi_level_with_spin_orbit_per_eV_per_atom": 0.81, "dimensions_of_bonding": 3, "is_polar": false, "nearest_neighbours_Å": {"Hf–Co": 2.54, "Hf–Si": 2.84}, "neighbours": {"Hf1": "4 Si at 2.84 Å, 1 Co at 3.06 Å and 8 Hf (2 at 3.07, 4 at 3.17 and 2 at 3.41 Å)", "Hf2": "2 Co at 2.54 Å (85° apart), 2 Si at 2.86 Å and 10 Hf at 3.07 to 3.41 Å", "Co": "9 Hf (6 at 2.54 and 3 at 3.06 Å)", "Si": "9 Hf (6 at 2.84 and 3 at 2.86 Å)"}, "shortest_distances_of_other_pairs_Å": {"Co–Co": 3.41, "Si–Si": 3.41}, "lowest_mixture_of_other_formulas": [{"formula": "Hf2Si", "space_group": "I4/mcm", "share_of_atoms": 0.667, "formation_energy_eV_per_atom": -0.789, "structure_is_from": "the Materials Project"}, {"formula": "HfCo", "space_group": "Pm-3m", "share_of_atoms": 0.222, "formation_energy_eV_per_atom": -0.412, "structure_is_from": "the Materials Project"}, {"formula": "Hf", "share_of_atoms": 0.111}], "energy_above_that_mixture_meV_per_atom": 87}, "structure": {"cell": {"a": 7.489, "c": 3.412}, "sites": [["Hf", "3f", 0.4081, 0, 0], ["Hf", "3g", 0.7494, 0, 0.5], ["Co", "1a", 0, 0, 0], ["Si", "2d", "1/3", "2/3", 0.5]], "relaxed_in": "r²SCAN", "before_relaxation": {"source": "a calculated one from the Alexandria database", "space_group": "P-62m", "cell": {"a": 7.512, "c": 3.422}, "sites": [["Hf", "3f", 0.408, 0, 0], ["Hf", "3g", 0.7479, 0, 0.5], ["Co", "1a", 0, 0, 0], ["Si", "2d", "1/3", "2/3", 0.5]]}}, "notes_on_the_results": {"notes": ["No lower state came from starting with parallel or opposed spins."]}, "run_times": {"relaxation_and_ground_state": ["The learned potential PET-OMat, first guess at the structure, which DFT may not use (9 atoms): 12 s on 4 vCPUs (AMD EPYC).", "r²SCAN single point, 8 runs: from 15 s (9 atoms, 250 k-points, light settings) to 90 s (18 atoms, 5×5×5 k-mesh, spin-polarised, light settings) on 4 vCPUs (Intel Xeon), summing to 6.3 min.", "r²SCAN single point, 2 runs (18 atoms, 180 k-points, spin-polarised, light settings): 33 to 36 s each on 16 vCPUs (AMD EPYC).", "r²SCAN relaxation (9 atoms, 275 k-points, 6 steps): 91 s on 4 vCPUs (Intel Xeon).", "r²SCAN single point with band energies (9 atoms, 324 k-points, bands at 140 k-points): 25 s on 16 vCPUs (Intel Xeon).", "r²SCAN single point with density of states (9 atoms, 144 k-points, 1,152-point k-mesh for the density of states): 53 s on 4 vCPUs (Intel Xeon).", "r²SCAN+SOC single point with density of states (9 atoms, 144 k-points, 1,152-point k-mesh for the density of states): 23 s on 16 vCPUs (AMD EPYC).", "Together these used 67 vCPU-minutes."]}}